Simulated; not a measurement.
{"formula": "Cs4V2O3S4", "space_group": "Pnma", "property": "Bader charges", "method": {"name": "r²SCAN+rVV10, with Bader's analysis of the density", "program": "our DFT code", "known_error": "In our tests on over 100 crystals, our DFT code's and VASP's mean charges of an element differed by 0.01 e in the median, and by about 0.3 e at most, in perchlorates, where our DFT code's match a calculation with all the electrons."}, "notes": ["Sites are numbered by element in the order of the structure's list, and are given only where an element's atoms differ by 0.05 e or more.", "A Bader charge is not an oxidation state: in a salt it's usually smaller, and in an alloy it also counts how the atoms share the space.", "Our own script averages the atoms' charges, and gives any maximum of the density on a bond between two like atoms of a non-metal or metalloid to those atoms.", "The remaining notes are on the crystal's structure and ground state.", "In our tests on thirteen oxides of pentavalent V, the gap in r²SCAN was from 13% narrower than the measured one to 30% wider, and more often wider."], "values": {"mean_charges_e": {"Cs": 0.83, "V": 1.93, "O": -1.04, "S": -1.02}, "charges_of_unlike_sites_e": {"O1": -1.15, "O2": -0.98}, "mean_basin_volumes_Å3": {"Cs": 35.8, "V": 8.8, "O": 18.2, "S": 34.7}}, "structure": {"cell": {"a": 13.287, "b": 8.718, "c": 12.234}, "sites": [["Cs", "4c", 0.0615, 0.25, 0.1416], ["Cs", "4c", 0.1616, 0.25, 0.4362], ["Cs", "4c", 0.336, 0.25, 0.0025], ["Cs", "4c", 0.4108, 0.25, 0.6458], ["V", "8d", 0.1648, 0.053, 0.7505], ["O", "4c", 0.2021, 0.25, 0.7357], ["O", "8d", 0.2421, 0.0524, 0.206], ["S", "8d", 0.0315, 0.0152, 0.6541], ["S", "8d", 0.1352, 0.0055, 0.9202]], "relaxed_in": "r²SCAN+rVV10", "starting_structure": "a measured one from the Crystallography Open Database"}, "ground_state": {"method": "r²SCAN+rVV10", "program": "our DFT code", "energy_above_hull_meV_per_atom": 0, "magnetic_order": "none"}, "run_times": {"this_property": ["Our DFT code, r²SCAN+rVV10 single point with Bader charges (52 atoms, 45 k-points): 68 s on 16 vCPUs (AMD EPYC)."]}}